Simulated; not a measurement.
{"material": "amorphous Hf₀.₆Ta₀.₄O₂.₂ on InP", "family": "amorphous insulators on silicon, germanium and other cubic channels", "design": {"channel": "InP", "host": "Hf", "guest": "Ta", "share": 0.4, "nitrogen": 0}, "what": "one cell of amorphous Hf₀.₆Ta₀.₄O₂.₂", "formula": "Hf18Ta12O66", "method": "Quenched from the melt with the learned potential PET-MAD, which also gave the vibrations, and relaxed with its cell in r²SCAN (our DFT code). The gap with vibrations is from one snapshot, so its difference from the gap at rest is noisy. A gap is at Γ. It passes over one filled level for every 20 anions, and up to as many empty ones that are spread over fewer than ten atoms. The optical permittivity is from r²SCAN in VASP.", "check_against_measurements": {"summary": "This method failed its check, against internal photoemission from one group on 12 channels and photoemission from seven groups on silicon. Between channels, a change in the insulator's conduction edge over the channel's valence edge was 0.68 eV off (root mean square), where 0.5 was allowed and predicting no change gives 0.70. A change of insulator was 0.69 eV off for electrons, against 0.64, and 0.87 for holes, against 0.92. Without silica, both were about twice as far off as predicting no change. Against internal photoemission, the conduction edges of insulators other than silica lay 0.5 eV too low on silicon, on average, and 0.5 eV too high on germanium. Barriers for holes were 0.7 eV too high on average, and Al₂O₃'s and HfO₂'s on silicon 0.9 to 2.3 eV too high. Nine of the alloy channels weren't compared, SiGe among them. The channel's gap, which the barrier for electrons subtracts, is unchecked, as are the density, the permittivity and the bonds.", "properties": {}}, "caveats": ["By our own rule, a cell is partly crystallised if its cations' strongest Bragg peak is over half a perfect crystal's. Glassy ones have 0.15 to 0.4 of it, and some lie between.", "The hybrid's gaps of these glasses can miss those of real films by about 2 eV either way. Silica's is 9.9 eV against a measured 8.9 (Afanas'ev and Stesmans, 2000)."], "quench_ps": 13.8, "partly_crystallised": false, "density_g_cm3": 7.713, "optical_permittivity_zz": 3.828, "gap_ev": {"r2scan": 4.073, "hse06": 5.112, "dielectric_dependent_pbe0": 5.98, "dielectric_dependent_pbe0_with_vibrations": 5.842}, "cations": {"Hf": {"anions_around": 6.111, "median_bond_angstrom": 2.093}, "Ta": {"anions_around": 5.583, "median_bond_angstrom": 1.954}}, "largest_force_left_ev_angstrom": 0.067, "structure_from_learned_potential": {"lattice_angstrom": [[11.167, 0.0, 0.0], [0.0, 11.167, 0.0], [0.0, 0.0, 11.167]], "sites_fractional": [["O", 0.2713, 0.1714, 0.23], ["O", 0.6905, 0.0321, 0.9186], ["Hf", 0.2231, 0.9312, 0.501], ["Hf", 0.0414, 0.6316, 0.5528], ["O", 0.5707, 0.7647, 0.2914], ["O", 0.0088, 0.6016, 0.3726], ["O", 0.1953, 0.9182, 0.6917], ["O", 0.4979, 0.1122, 0.0722], ["Ta", 0.4754, 0.7672, 0.4485], ["Hf", 0.368, 0.0173, 0.2179], ["O", 0.5501, 0.9201, 0.4819], ["Ta", 0.0418, 0.9781, 0.2346], ["O", 0.7891, 0.6299, 0.3089], ["Hf", 0.9011, 0.5857, 0.7887], ["O", 0.6757, 0.2269, 0.3967], ["O", 0.4346, 0.1221, 0.7862], ["Hf", 0.2545, 0.7873, 0.0532], ["O", 0.672, 0.4647, 0.4401], ["O", 0.7458, 0.7269, 0.1068], ["O", 0.17, 0.6771, 0.1661], ["Ta", 0.0859, 0.2535, 0.874], ["O", 0.0482, 0.417, 0.8047], ["O", 0.9531, 0.2587, 0.9975], ["Hf", 0.2627, 0.7472, 0.7079], ["Ta", 0.6308, 0.0622, 0.4594], ["O", 0.3353, 0.9096, 0.3542], ["Hf", 0.6598, 0.4203, 0.8042], ["O", 0.2209, 0.4541, 0.3094], ["O", 0.3724, 0.4018, 0.1199], ["O", 0.1466, 0.0914, 0.8844], ["O", 0.9516, 0.5701, 0.1268], ["O", 0.0812, 0.9635, 0.3911], ["Hf", 0.5472, 0.7431, 0.1001], ["Ta", 0.8292, 0.8749, 0.6191], ["Ta", 0.3085, 0.4889, 0.4657], ["O", 0.2937, 0.4917, 0.8601], ["O", 0.9598, 0.9558, 0.6779], ["Hf", 0.5503, 0.1597, 0.9074], ["O", 0.3586, 0.82, 0.5638], ["O", 0.4365, 0.3864, 0.4057], ["Ta", 0.5764, 0.3318, 0.4839], ["Ta", 0.2381, 0.321, 0.167], ["Hf", 0.3512, 0.1943, 0.6476], ["Ta", 0.0785, 0.5536, 0.2293], ["O", 0.3745, 0.6302, 0.4016], ["O", 0.7171, 0.2409, 0.8501], ["O", 0.7289, 0.0001, 0.3253], ["O", 0.6633, 0.9099, 0.1184], ["O", 0.1449, 0.765, 0.5264], ["O", 0.9071, 0.3713, 0.3433], ["O", 0.1105, 0.6153, 0.7291], ["O", 0.3124, 0.585, 0.626], ["O", 0.5071, 0.1706, 0.54], ["O", 0.2574, 0.1007, 0.5409], ["Ta", 0.8315, 0.5027, 0.4102], ["Hf", 0.7778, 0.5488, 0.0712], ["O", 0.1937, 0.2844, 0.0087], ["O", 0.5143, 0.0759, 0.3005], ["Ta", 0.2106, 0.4576, 0.7213], ["O", 0.3845, 0.6624, 0.04], ["O", 0.9916, 0.1337, 0.2212], ["O", 0.8189, 0.8201, 0.4595], ["O", 0.9489, 0.1718, 0.7965], ["O", 0.531, 0.5462, 0.8259], ["O", 0.5653, 0.6955, 0.566], ["O", 0.1828, 0.9407, 0.1436], ["O", 0.7833, 0.1625, 0.0979], ["O", 0.4067, 0.8766, 0.106], ["O", 0.0716, 0.383, 0.1697], ["O", 0.1712, 0.8097, 0.8966], ["O", 0.4148, 0.7578, 0.7867], ["O", 0.894, 0.5142, 0.5656], ["O", 0.919, 0.7225, 0.6607], ["O", 0.3409, 0.3737, 0.6066], ["O", 0.807, 0.4709, 0.9099], ["Hf", 0.0731, 0.9497, 0.8201], ["Hf", 0.5811, 0.7047, 0.7522], ["O", 0.9105, 0.9737, 0.9317], ["O", 0.5274, 0.3408, 0.9188], ["O", 0.8735, 0.7076, 0.91], ["Hf", 0.7634, 0.8493, 0.953], ["O", 0.1444, 0.4747, 0.5382], ["Hf", 0.647, 0.0729, 0.1737], ["Hf", 0.7612, 0.81, 0.2838], ["O", 0.6123, 0.3561, 0.646], ["Hf", 0.9046, 0.2909, 0.1773], ["O", 0.5881, 0.5629, 0.0693], ["O", 0.6021, 0.7728, 0.9284], ["O", 0.7666, 0.398, 0.1554], ["O", 0.723, 0.836, 0.7488], ["Hf", 0.4382, 0.4952, 0.9781], ["O", 0.2105, 0.2768, 0.7491], ["O", 0.9174, 0.8729, 0.2065], ["O", 0.7304, 0.5788, 0.7307], ["Ta", 0.8368, 0.1398, 0.9214], ["O", 0.7438, 0.0278, 0.5777]]}, "structure_after_r2scan": {"lattice_angstrom": [[11.26, 0.271, -0.042], [0.271, 11.289, -0.205], [-0.042, -0.205, 10.918]], "sites_fractional": [["O", 0.2771, 0.1766, 0.2283], ["O", 0.7012, 0.039, 0.9061], ["Hf", 0.2143, 0.9234, 0.506], ["Hf", 0.0305, 0.6285, 0.5477], ["O", 0.5668, 0.7723, 0.2888], ["O", 0.005, 0.5971, 0.3583], ["O", 0.1869, 0.9201, 0.6932], ["O", 0.5183, 0.1366, 0.071], ["Ta", 0.4683, 0.7662, 0.4468], ["Hf", 0.3586, 0.0096, 0.228], ["O", 0.5351, 0.9211, 0.4949], ["Ta", 0.0321, 0.9662, 0.2359], ["O", 0.7856, 0.626, 0.2878], ["Hf", 0.9037, 0.5917, 0.8032], ["O", 0.6628, 0.2098, 0.3708], ["O", 0.4421, 0.1324, 0.7843], ["Hf", 0.2522, 0.7898, 0.0489], ["O", 0.6747, 0.4527, 0.418], ["O", 0.736, 0.7342, 0.1007], ["O", 0.1709, 0.6814, 0.1577], ["Ta", 0.0929, 0.2487, 0.8762], ["O", 0.0479, 0.4133, 0.8073], ["O", 0.959, 0.2581, 0.9995], ["Hf", 0.2525, 0.7451, 0.7123], ["Ta", 0.6191, 0.0512, 0.4686], ["O", 0.3293, 0.8956, 0.3548], ["Hf", 0.6701, 0.4262, 0.8026], ["O", 0.2286, 0.4631, 0.3035], ["O", 0.3783, 0.4017, 0.114], ["O", 0.1619, 0.0908, 0.8932], ["O", 0.9591, 0.5719, 0.1063], ["O", 0.0716, 0.9555, 0.3961], ["Hf", 0.5424, 0.7484, 0.0961], ["Ta", 0.8231, 0.8674, 0.6228], ["Ta", 0.3092, 0.4928, 0.4688], ["O", 0.2944, 0.4877, 0.8588], ["O", 0.9512, 0.9456, 0.681], ["Hf", 0.5631, 0.1701, 0.9031], ["O", 0.3498, 0.8121, 0.5666], ["O", 0.4397, 0.3887, 0.4069], ["Ta", 0.5839, 0.3301, 0.4725], ["Ta", 0.2485, 0.3262, 0.1681], ["Hf", 0.352, 0.1926, 0.643], ["Ta", 0.0828, 0.5582, 0.2142], ["O", 0.3777, 0.6275, 0.4034], ["O", 0.731, 0.2461, 0.8471], ["O", 0.7238, 0.9915, 0.3374], ["O", 0.6719, 0.9301, 0.1201], ["O", 0.1381, 0.7558, 0.5311], ["O", 0.9236, 0.348, 0.3605], ["O", 0.1019, 0.6094, 0.731], ["O", 0.3087, 0.5817, 0.6295], ["O", 0.5099, 0.1804, 0.5389], ["O", 0.2679, 0.0872, 0.5368], ["Ta", 0.8309, 0.4898, 0.385], ["Hf", 0.7755, 0.5556, 0.0915], ["O", 0.1998, 0.2924, 0.0052], ["O", 0.5049, 0.0593, 0.3026], ["Ta", 0.2031, 0.4529, 0.7212], ["O", 0.3862, 0.6664, 0.0392], ["O", 0.9853, 0.1219, 0.2253], ["O", 0.8188, 0.8105, 0.4584], ["O", 0.9644, 0.1498, 0.8011], ["O", 0.5338, 0.5494, 0.824], ["O", 0.5645, 0.6975, 0.564], ["O", 0.1765, 0.9372, 0.1479], ["O", 0.7834, 0.1735, 0.1019], ["O", 0.4016, 0.8843, 0.0985], ["O", 0.0759, 0.3818, 0.1757], ["O", 0.1646, 0.8121, 0.8929], ["O", 0.4066, 0.7543, 0.7881], ["O", 0.8834, 0.5214, 0.5421], ["O", 0.9118, 0.7157, 0.6652], ["O", 0.3334, 0.3694, 0.6046], ["O", 0.8073, 0.4796, 0.9216], ["Hf", 0.067, 0.9633, 0.8242], ["Hf", 0.5776, 0.7055, 0.7539], ["O", 0.9156, 0.9762, 0.9484], ["O", 0.5406, 0.3494, 0.9143], ["O", 0.8788, 0.724, 0.9138], ["Hf", 0.7582, 0.8603, 0.9545], ["O", 0.1434, 0.476, 0.535], ["Hf", 0.6472, 0.0934, 0.1907], ["Hf", 0.7571, 0.8127, 0.28], ["O", 0.6289, 0.3606, 0.6357], ["Hf", 0.9175, 0.285, 0.1855], ["O", 0.5894, 0.5664, 0.0728], ["O", 0.5969, 0.7857, 0.9278], ["O", 0.7872, 0.4117, 0.1892], ["O", 0.7155, 0.8347, 0.75], ["Hf", 0.4415, 0.4972, 0.976], ["O", 0.2069, 0.2713, 0.7423], ["O", 0.9138, 0.8616, 0.2053], ["O", 0.7345, 0.5815, 0.7368], ["Ta", 0.8425, 0.1409, 0.9263], ["O", 0.7327, 0.0213, 0.5892]]}, "run_times": ["r²SCAN and HSE06 on the channel's crystal in our DFT code (8 atoms): 28 s on 16 vCPUs (AMD EPYC).", "melt, quench and vibrations of the glass with PET-MAD, 6 runs (96 atoms): 2,324 to 2,488 s each on 4 vCPUs (AMD EPYC).", "r²SCAN relaxation of the glass in our DFT code, 6 runs (96 atoms): 133 to 468 s each on 16 vCPUs (AMD EPYC, Intel Xeon).", "levels of the glass in our DFT code, once with HSE06 and twice with dielectric-dependent PBE0, 6 runs (96 atoms): 323 to 641 s each on 16 vCPUs (AMD EPYC, Intel Xeon).", "melt and quench of the insulator on the channel with PET-MAD, 10 runs (244 atoms): 1,042 to 1,376 s each on 16 vCPUs (AMD EPYC).", "r²SCAN relaxation of the stack in our DFT code, 10 runs (244 atoms): 355 to 905 s each on 16 vCPUs (AMD EPYC, Intel Xeon)."]}